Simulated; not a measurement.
{"formula": "Mg4MnTe4Se", "space_group": "I-4", "property": "surface energy and band edges", "of": {"face": "(1 1 0)", "terminations": ["half a plane of Mg, with Te at 0.61 Å beneath it as cut", "half a plane of Mg, with Te at 0.79 Å beneath it as cut"]}, "method": {"name": "r²SCAN+rVV10 on a slab, with HSE06 for the band edges that are marked so", "program": "dft", "known_error": "Magnets with a gap are untested, and on ten faces of other crystals ionisation energies were on average 0.8 eV too low in r²SCAN and 0.4 eV off in HSE06, and up to 1.7 and 1.1 too low."}, "notes": ["The slab was started in the crystal's magnetic order, and no other was tried at the face.", "The band edges are the crystal's own, and leave out the face's states in the gap, which either side may hold.", "The moments are sizes, for each element's outermost atoms, however deep those lie. Each is within a sphere whose radius is about 0.4 of its atom's shortest bond, so a change in that bond at the face changes the value by that alone.", "The cut leaves half of one plane on each side, and a face that ends in a whole plane can have very different values.", "The cut breaks 5.6 Mg–Te (2.78 to 2.79 Å), 2.2 Mn–Te (2.73 Å) and 1.1 Mg–Se (2.58 Å) bonds per nm², for the two new faces together.", "The slab's two sides differ, so its energy and stress are their means, and any pair of numbers is in the order of the terminations.", "The slab's atoms weren't shaken in DFT, so any distortion that orders the orbitals at the face may have been missed. In our tests with a U on six faces whose ions have a choice of orbitals, shaking lowered two surface energies, by 12 and 23%.", "The slab is bare and stoichiometric. A learned potential (PET-OMat) chose its cut and starting positions, from which r²SCAN+rVV10 relaxed it, with its middle held. A reconstruction may have been missed.", "The remaining notes are on the crystal's structure and ground state.", "Without a U, the gap in r²SCAN+rVV10 of a compound with moments on an open d shell can be several times too narrow.", "With spin–orbit coupling a gap in r²SCAN+rVV10 is usually too narrow, so it needn't be nearer the real one than the gap without.", "r²SCAN+rVV10 can choose the wrong magnetic order, or give one to a crystal that really has none."], "caution": "Some of these results are doubtful; see the notes after them.", "structure": {"cell": {"a": 9.968, "c": 6.315}, "sites": [["Mg", "8g", 0.0946, 0.3089, 0.4828], ["Mn", "2a", 0, 0, 0], ["Te", "8g", 0.0989, 0.7985, 0.7536], ["Se", "2c", 0, 0.5, 0.25]], "relaxed_in": "r²SCAN+rVV10", "starting_structure": "a calculated one, made by putting other elements into a structure from the Materials Project or the Crystallography Open Database and relaxing it with the learned potential PET-OMat", "slab": {"atoms": 120, "thickness_A": 21.1, "surface_cell": {"a": 12.63, "b": 14.1, "gamma": 90.0}}}, "values": {"mean_surface_energy_J_per_m2": 0.64, "ionisation_energy_eV": [6.0, 6.1], "electron_affinity_eV": [3.36, 3.47], "ionisation_energy_hse06_eV": [6.33, 6.44], "electron_affinity_hse06_eV": [3.13, 3.24], "filled_surface_states_above_valence_top_eV": 0.44, "empty_surface_states_below_conduction_bottom_eV": 0.26, "mean_tensile_surface_stress_averaged_over_directions_N_per_m": 0.4, "outer_atoms_move_out_from_slab_middle_A": [{"Mg": -0.91}, {"Mg": -1.1}], "moment_within_spheres_of_topmost_atoms_μB": [{"Mn": 4.39}, {"Mn": 4.37}], "their_moment_within_spheres_in_the_crystal_μB": [{"Mn": 4.4}, {"Mn": 4.4}]}, "ground_state": {"method": "r²SCAN+rVV10", "program": "dft", "energy_above_hull_meV_per_atom": 21, "magnetic_order": "antiferromagnetic"}, "notes_on_the_results": {"notes": ["Relaxing forms new Mg–Te bonds of 2.83 Å in place of severed ones.", "It moves Mg atoms by up to 2.6 Å, so the values are of a face that has rearranged, and may no longer end as it was cut.", "The values leave out spin–orbit coupling, which takes the crystal's gap from 2.63 to 2.44 eV, and can move both band edges.", "Another cut of this face gives 0.67 J/m², as the mean of its two sides.", "Another cut of this face gives 0.74 J/m².", "The remaining notes are on the crystal's structure and ground state.", "The ground state's band edges weren't searched for again with spin–orbit coupling, so its gap with that may be too wide."]}, "run_times": {"this_property": ["The learned potential PET-OMat, first guess at the structure, which DFT may not use (20 atoms): 7 s on 4 vCPUs (AMD EPYC).", "The learned potential PET-OMat, screening and relaxations of candidate slabs, 6 runs: from 11 s (at most 96 atoms) to 4.2 min (at most 96 atoms, 11 faces) on 16 vCPUs, summing to 13 min.", "r²SCAN+rVV10 relaxation in a fixed cell, 9 runs (spin-polarised, cell with vacuum): from 96 s (40 atoms, 6 k-points, 5 steps) to 9.1 min (120 atoms, 4 k-points, 5 steps) on 16 vCPUs (AMD EPYC), summing to 32 min.", "r²SCAN+rVV10 relaxation in a fixed cell (160 atoms, 2 k-points, spin-polarised, cell with vacuum, 4 steps): 3.6 min on 32 vCPUs (Intel Xeon).", "r²SCAN+rVV10 single point, 32 runs (spin-polarised): from 17 s (20 atoms, 32 k-points) to 12 min (60 atoms, 30 k-points, cell with vacuum) on 16 vCPUs (AMD EPYC), summing to 1.7 h.", "r²SCAN+rVV10 single point (120 atoms, 20 k-points, spin-polarised, cell with vacuum): 27 min on 32 vCPUs (Intel Xeon).", "r²SCAN+rVV10 single point with band energies, 4 runs (spin-polarised, cell with vacuum): from 4.3 min (60 atoms, 8 k-points, bands at 17 k-points) to 15 min (120 atoms, 4 k-points, bands at 14 k-points) on 16 vCPUs, summing to 37 min.", "r²SCAN+rVV10 single point with band energies (20 atoms, 16 k-points, bands at 1 k-point, spin-polarised): 31 s on 4 vCPUs (AMD EPYC).", "r²SCAN+rVV10 single point with band energies (160 atoms, 4 k-points, bands at 10 k-points, spin-polarised, cell with vacuum): 15 min on 32 vCPUs (Intel Xeon).", "HSE06 single point with band energies (20 atoms, 16 k-points, bands at 1 k-point, spin-polarised): 68 s on 32 vCPUs (AMD EPYC).", "HSE06 single point, 5 runs (spin-polarised, cell with vacuum): from 1.9 min (40 atoms, 2 k-points) to 7.8 min (40 atoms, 6 k-points) on 16 vCPUs (AMD EPYC), summing to 25 min.", "Together these used 80 vCPU-hours.", "These runs were for 7 cuts of its faces together."]}}